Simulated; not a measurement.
{"formula": "Ta3AlC", "space_group": "Cmcm", "property": "optical response and colour of a metal", "method": {"name": "r²SCAN", "program": "dft", "known_error": "In our tests on 21 metals, its reflectance near 633 nm missed the measured one by 4 percentage points in the median, but by 19 to 28 in copper, TiN and AuAl₂, and in an earlier test by 38 in VN."}, "notes": ["The spectrum is that of independent particles, without local fields or spin–orbit coupling. The free electrons' damping isn't calculated, but taken as 0.1 eV. The transitions between bands are smeared by 0.1 eV, and their lifetimes, which would smooth peaks and dips, are left out.", "A reflectance is a flat surface's at normal incidence, and the colour is that of its mirror reflection in daylight. They and ε are means over polarisations. The film is free-standing and has that mean ε, and the sunlight is AM1.5G. The sphere is far smaller than the wavelength, and a value for a range is a mean over photon energy.", "The lowest plasmon is taken as the first energy at which ε₁ rises through zero with an ε₂ under 2, or under 5 if that zero is sharp. The strongest peak of energy loss can lie far higher. Over 8 eV ε₁ often grazes zero, so the plasmon can be many eV wide, and another zero could have counted. Its energy hasn't been tested against measurement."], "structure": {"cell": {"a": 3.166, "b": 10.97, "c": 8.508}, "sites": [["Ta", "4c", 0, 0.0437, 0.25], ["Ta", "8f", 0, 0.3668, 0.0439], ["Al", "4c", 0, 0.744, 0.25], ["C", "4a", 0, 0, 0]], "relaxed_in": "r²SCAN", "starting_structure": "a calculated one from the Alexandria database"}, "values": {"unscreened_plasma_energy_of_free_electrons_eV": 3.68, "least_unscreened_plasma_energy_over_polarisations_eV": 2.58, "polarisation_of_plasmon_and_onset": "along a", "lowest_plasmon_eV": 21.23, "interband_onset_eV": null, "reflectance_percent": {"450 nm": 48, "550 nm": 52, "633 nm": 52, "650 nm": 53}, "permittivity_at_633_nm": {"ε1": 3.4, "ε2": 21}, "interband_ε2": {"0.5 eV": 42, "0.75 eV": 35, "1 eV": 31, "1.25 eV": 28, "1.5 eV": 28, "2 eV": 21, "3 eV": 15, "5 eV": 9.7}, "colour_CIELAB": {"L*": 77, "a*": 0, "b*": 4, "C*": 4}, "sunlight_absorbed_by_an_opaque_piece_percent": 45, "daylight_through_a_10_nm_film_percent": 23, "width_of_hyperbolic_range_eV": 0.0, "absorption_of_a_small_sphere_in_water_um2_per_um3": {"400 to 700 nm": 13, "700 to 1350 nm": 4.7}, "mean_interband_ε2_from_800_to_2500_nm": 32}, "ground_state": {"method": "r²SCAN", "program": "dft", "energy_above_hull_meV_per_atom": 34, "magnetic_order": "none"}, "notes_on_the_results": {"notes": ["The free electrons' plasma energy is 3.68 eV (4.2 along a, 2.6 along b and 4.1 along c). The plasmon is given for light polarised along a, where the crystal conducts best. That polarisation's ε₁ first rises through zero at 0.80 eV, but with an ε₂ of 37 that is too damped to count as a plasmon. The lowest zero that is sharp, or has little loss, is the plasmon at 21.23 eV.", "For light polarised along a, the ε₂ of the transitions between bands is already over 1 at 0.3 eV, the lowest energy that is looked at, so no onset is given. A clear window, in which it stays under 1 just above the plasmon, is looked for only where the plasmon lies under 5 eV.", "At 633 nm, depending on the polarisation, it reflects 54% along a, 54% along b and 49% along c, a contrast of 5 points.", "The absorption of a small sphere of it in water has no strong, clear peak between 0.5 and 5 eV, but rises to 48 μm² per μm³ by 5 eV. The sphere's plasmon needs ε₁ near −3.5 and a small ε₂.", "From 5.41 eV to 6.65 eV, ε₁ is negative for one polarisation and positive for another, and that is the widest of several such stretches. But to count as hyperbolic it has to be larger in size than ε₂ in both, and no such range is 0.05 eV wide. Within that stretch it comes nearest at 6.28 eV, where ε is 0.12 + 7.9i along a, −1.3 + 8.2i along b and 1.1 + 9.1i along c."]}, "run_times": {"this_property": ["r²SCAN single point with independent-particle optics (10 atoms, 432 k-points, 76 empty bands): 14 min on 4 vCPUs (AMD EPYC)."]}}